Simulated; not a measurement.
{"film": "amorphous Ga–Zn oxide (Ga:Zn = 5:1)", "defect": "one added F", "series": "Added F atoms in amorphous Ga–Zn oxide (Ga:Zn = 5:1), from site to site", "method": "Plane-wave PAW DFT in our DFT code, at the one k-point (¼, ¼, ¼) and at the film's own fixed lattice. r²SCAN found the structures, with the middle of a smooth cutoff at 330 eV in the searches and then at 540 eV. HSE06, DD-PBE0 and HISS are single points at those structures, at 510 eV. DD-PBE0 has 1/ε∞ = 0.309 of exact exchange, by the film's calculated ε∞, and HISS is a double range-separated hybrid. An even number of electrons was relaxed without spin, and then tested for a lower magnetic state in r²SCAN, but not in the hybrids. \"HSE06, relaxed\" is no single point, but has each structure converged again in HSE06. At each charge DFT relaxed starting structures about the site. Where a first round of those gave a form of the wanted sort, with an even number of electrons, a learned potential proposed more. The lowest form of that sort was taken, which needn't be the lowest in the cell. Where hops were searched, it then settled, step by step, into any lower minimum that it reaches with its charge kept, either over less than 0.2 eV or, if that minimum is no hop away, by a way no higher than its lowest hop. The film wasn't annealed about it. Only the ion F⁻ was searched, between the film's atoms or in the place of an O that it pushes out. The first starts lay within about 3.5 Å of the chosen O, and were followed wherever they relaxed to. A formation energy has the Fermi level at the same method's conduction edge, counts F from ½F₂ at rest, and has Kumagai and Oba's correction for a charge's images. The edges are from a 2×2×2 mesh through Γ. Electrons that spread over more than a quarter of the atoms are the band's, and give no value. Atoms' charges and spins, lengths and harmonic wavenumbers are r²SCAN's, the last with all but the defect's own atoms held. A free energy adds the ideal gases, those atoms' modes and an O₂'s spin states, less the chosen O's three modes for each O of the film that those atoms include or replace, and no other change in the film's vibrations or edges. To see whether the glass itself had relaxed, each of r²SCAN's forms was undone and relaxed, which can miss a gain. A form one hop away wasn't, and may include one. It's the end of a hop that was recorded, and others may end lower. In, Ga and Zn count as bonded to O, F or N within 2.65, 2.35 and 2.5 Å, and to Cl within 0.35 more. Two anions are bonded within 2.1 Å, or 2.3 with Cl. A metal's count of O leaves out an added O₂. Its bond to O is broken or made if it passes that length by 0.15 Å on both sides. Coordinates are in Å from the middle of the defect's anions, or from the O that has most of a lone hole, as are a form's distances to the chosen site and to other forms. The film's change leaves out any atom that is added or taken out, with its bonds.", "film's_making": "The film is modelled by 8 cubic, periodic and stoichiometric cells of 174 atoms, with no surface and no hydrogen of their own. A learned potential cooled each from a melt, at 10 K/ps from 1,900 to 700 K, at no pressure. r²SCAN relaxed the cells to zero pressure, though a cube keeps a shear stress of about 1 GPa, and aged them: it put a vacancy (neutral, and +2) or a proton at each O, or a hydride beside each metal atom, relaxed, undid that and relaxed again, and kept any form that was over 0.04 eV lower with no O–O or metal–metal bond. A wider search can still find lower ones. A sputtered or ALD film isn't made so, and its structure may differ.", "known_errors": "At 30 sites of ten such defects in three compositions, r²SCAN's search was repeated with up to twice the starts and other random shakes. Of their 55 forms, 51 kept their energy within 0.05 eV. The other four differed by 0.3 to 0.5 eV (20 to 35% of r²SCAN's mean gap), two each way, so a search can miss a lower form. In cells four times as large, relaxed again in r²SCAN at the lower cutoff and with no new search, 55 formation energies moved by 0.13 eV, and 39 levels by 0.12 (root mean squares; both about 9% of that gap). Those of charged added O, of two holes and of two trapped electrons moved by up to 0.5. At the same structures, 16 r²SCAN levels differed in VASP by 0.04 eV, and 47 formation energies by 0.08 (root mean squares; 3 and 6% of that gap).", "lab_check": "No energy or level of this defect in an amorphous film was compared with a measurement, so those and their trends with composition are unchecked. In crystals, the enthalpies of making ZnF₂ and GaF₃ from their metals' oxides and F₂, with O₂ given off, were compared with measured ones, at 298 K and with r²SCAN's harmonic modes. HSE06's were 2.5% off (0.05 eV for each F; a root mean square), within our bar of 0.2 eV, r²SCAN's and DD-PBE0's 3%, and HISS's 6%. HSE06's gap of amorphous InGaZnO₄ is 21% under measured ones, and DD-PBE0's and HISS's are 8 to 9% over.", "cell": {"atoms": "Ga60 Zn12 O102", "side_Å": 12.78, "film's_density_g/cm³": 5.2}, "site": "cell 4, site 169, an O that was chosen at random, apart from its cell's others", "cell's_gap_eV": {"r²SCAN": 2.16, "HSE06": 3.33, "DD-PBE0": 4.65, "HISS": 4.38, "HSE06, relaxed": 3.34}, "calculated_static_permittivity_in_the_correction": 11.0, "charges": [{"charge": "−1", "starting_structures": "45", "it_is": "a fluoride ion", "its_anions": [{"atom": "F", "its_metals_(and_how_many_O_each_has)": "Ga at 1.95 Å (4 O), Ga at 2.08 Å (4 O), Ga at 2.28 Å (4 O)", "Bader_charge_e": -0.81}], "from_the_chosen_site_Å": 4.16, "film's_change": {"furthest_move": "O by 0.98 Å", "move_over_0.5_Å": "1 O", "bonds_made": "1 Ga–O"}, "atoms_within_3.5_Å_xyz": "F 0.00 0.00 0.00; Ga -0.95 1.15 -1.26; Ga -0.39 -1.72 1.10; Ga 1.96 0.35 1.12; O 0.73 -0.63 2.21; O -0.32 -2.47 -0.60; O 0.75 1.35 -2.18; O -1.07 2.44 0.07; O -2.03 -0.22 -1.73; O 1.66 2.08 0.59; O -1.83 -1.24 2.08; O 2.98 -0.64 -0.05; Ga -1.77 -2.06 -1.60; Zn -0.99 0.30 3.12; Ga 1.78 2.58 -1.17; Zn 0.22 3.09 1.51", "its_own_atoms'_wavenumbers_cm⁻¹": [443, 302, 183], "formation_energy_eV": {"r²SCAN": -3.57, "HSE06": -3.6, "DD-PBE0": -4.21, "HISS": -4.18, "HSE06, relaxed": -3.61}, "of_which_the_images'_correction_in_r²SCAN_eV": 0.1, "to_add_for_a_free_energy_eV": {"against": "1 bar of F₂", "100 °C": 0.33, "250 °C": 0.46}}], "note_on_the_runs": "A run of rough relaxations has up to four, with the time of all and the steps of the longest.", "run_times": ["rough r²SCAN relaxations of a search, in our DFT code, 13 runs (174 to 175 atoms): 164 to 1,147 s each on 4 vCPUs (AMD EPYC, Intel Xeon).", "relaxations with a learned potential, and not DFT (175 atoms): 10 s on one shared H100.", "r²SCAN relaxation and single point, in our DFT code (175 atoms): 207 s on 8 vCPUs (AMD EPYC).", "single points in HSE06, DD-PBE0, HISS, with the search for lower states, in our DFT code (175 atoms): 41 s on one H100.", "HSE06 relaxation and single point, in our DFT code (175 atoms): 27 s on one H100.", "r²SCAN force constants by finite differences, in our DFT code, 2 runs (174 to 175 atoms): 236 to 425 s each on 8 vCPUs (AMD EPYC, Intel Xeon).", "the molecule F₂ in each method, with its modes, in our DFT code (2 atoms): 155 s on 8 vCPUs (AMD EPYC).", "rough r²SCAN relaxations of a search, in our DFT code (174 atoms): 8 s on one H200.", "r²SCAN relaxation and single point, in our DFT code (174 atoms): 11 s on one H200.", "single points in HSE06, DD-PBE0, HISS, with the search for lower states, in our DFT code (174 atoms): 35 s on one H200.", "HSE06 relaxation and single point, in our DFT code (174 atoms): 18 s on one H200.", "single points in r²SCAN, HSE06, DD-PBE0, HISS, with the search for lower states, in our DFT code (174 atoms): 113 s on one H200.", "single points in HSE06, with the search for lower states, in our DFT code (174 atoms): 34 s on one H200."]}